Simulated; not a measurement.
{"formula": "CaGa2Al2", "space_group": "I4/mmm", "property": "surface energy and work function", "of": {"face": "(1 1 2)", "termination": "Ga, with CaAl2 at 0.59 Å beneath it as cut"}, "method": {"name": "r²SCAN on a slab", "program": "dft", "known_error": "In our r²SCAN tests, work functions were 0.2 eV too low on average and up to 0.7 (37 faces of 16 crystals), and five elements' mean surface energies within 21% of measurement; compounds' are untested."}, "notes": ["The surface stress is rough: in our test on one face of a metal, it went from 0.8 to 1.9 N/m with the mesh and the thickness.", "The cut breaks 10.7 Ca–Al (3.47 Å), 10.7 Ca–Ga (3.24 Å), 10.7 Ga–Al (2.60 Å) and 5.3 Al–Al (3.00 Å) bonds per nm², for the two new faces together.", "The slab is bare and stoichiometric. A learned potential (PET-OMat) chose its cut and starting positions, from which r²SCAN relaxed it. A reconstruction may have been missed, and no other thickness was tried."], "values": {"surface_energy_J_per_m2": 0.74, "work_function_eV": 3.97, "tensile_surface_stress_averaged_over_directions_N_per_m": 1.8, "outer_atoms_move_out_from_slab_middle_A": {"Ga": -0.05}}, "structure": {"cell": {"a": 4.238, "c": 10.969}, "sites": [["Ca", "2a", 0, 0, 0], ["Ga", "4e", 0, 0, 0.3874], ["Al", "4d", 0, 0.5, 0.25]], "relaxed_in": "r²SCAN", "starting_structure": "a measured one from the Crystallography Open Database", "slab": {"atoms": 30, "thickness_A": 15.8, "surface_cell": {"a": 5.99, "b": 6.25, "gamma": 90.0}}}, "ground_state": {"method": "r²SCAN", "program": "dft", "energy_above_hull_meV_per_atom": 0, "magnetic_order": "none"}, "run_times": {"this_property": ["The learned potential PET-OMat, first guess at the structure, which DFT may not use (5 atoms): 7 s on 4 vCPUs (AMD EPYC).", "The learned potential PET-OMat, screening and relaxations of candidate slabs, 3 runs (at most 112 atoms): from 28 s (1 face) to 2.4 min (12 faces) on 16 vCPUs, summing to 3.4 min.", "r²SCAN relaxation in a fixed cell, 4 runs (cell with vacuum): from 25 s (30 atoms, 45 k-points, 4 steps) to 57 s (30 atoms, 42 k-points, 5 steps) on 16 vCPUs, summing to 2.7 min.", "r²SCAN single point, 6 runs: from 14 s (10 atoms, 1,105 k-points) to 36 s (40 atoms, 65 k-points, cell with vacuum) on 16 vCPUs (AMD EPYC), summing to 2.8 min.", "r²SCAN single point, 2 runs (5 atoms): 35 s (2,873 k-points) and 39 s (2,250 k-points) on 4 vCPUs (AMD EPYC).", "Together these used 2.5 vCPU-hours.", "These runs were for 4 cuts of its faces together."]}}